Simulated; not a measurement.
{"subject": "Diffusion of Pt along the Σ3 (112)[1-10] symmetric tilt boundary of Mo (bcc)", "series": ["Solutes and the host's own atoms diffusing along the Σ3 (112)[1-10] symmetric tilt boundary of Mo (bcc), in which the moving element changes", "Diffusion of Pt along grain boundaries of Mo (bcc), in which the boundary changes", "Diffusion of Pt along the Σ3 (112)[1-10] symmetric tilt boundary of metals, in which the host changes"], "method": "Plane-wave PAW r²SCAN, at a cutoff of 570 eV, with no spin–orbit coupling, zero-point energy, tunnelling or entropy. The periodic cell has 120 sites and one defect, 8.9 Å from its images. Its size is fixed, as are the atoms at its second boundary, 12.9 Å away. The perfect crystal's cell has 128 sites, and meshes that are about as dense. A learned potential proposed the defect's forms and the hops between them, some of several atoms at once, within about 4.5 Å of the boundary. An optimiser of ours then relaxed on r²SCAN's forces the forms that might be lowest, and the forms and saddles of the lowest routes, aiming at 0.03 eV/Å, on 6 k-points and with a Gaussian smearing of 0.25 eV. Those runs had no spin. It passed by those of the host's hops that the potential, corrected by the case's DFT results, put about 0.3 eV or more under their route's top. Hops in which atoms pass from site to site in a ring round the cell were left out. Each relaxed hop was traced from end to end, in steps that move no atom by more than about 1 Å, so a short one may have no points but its ends and its top. No frequencies were calculated. Each energy is a single point on 30 k-points, with a search for lower electronic states, extrapolated from a smearing of 0.15 eV. There the program solves a few k-points and interpolates to the rest, and the search's trials take a coarser mesh. The other methods are such single points on r²SCAN's deciding structures, on 30 k-points, scaled to their own volume of Mo: PBEsol (330 eV, lengths × 0.9932) and RPBE (330 eV, lengths × 1.008). Lengths, charges and moments are r²SCAN's. A route is a chain of hops that carries Pt on without end, at least partly along the named direction, and its migration barrier is its highest point over that defect's lowest form. A guest and its vacancy or extra atom travel together, within about half the cell's width, so routes on which they part are left out. Each activation energy counts from the lowest state in its own cell, so where the boundary binds the mover it can have a higher one than the crystal and still carry more. An activation energy adds the cost of forming that defect from the lowest state of Pt in the same cell, with the host's atoms taken from or given to the perfect crystal.", "known_errors": "In random cases without a gap, a second search, twice as hard and on another potential, changed the easiest direction's value by 0.03 eV on average (2% of the mean value), and by over 0.1 eV in 4 of 32, and the other direction's by 0.02 eV on average (1% of the mean value), and by over 0.1 eV in 3 of 32. In tests, mostly of metals' grain boundaries, a new search in a cell of about twice the area changed the easiest direction's value by 0.15 eV on average (8% of the mean value), and by over 0.1 eV in 7 of 12, and the other direction's by 0.13 eV on average (6% of the mean value), and by over 0.1 eV in 3 of 11. One ordered boundary or interface at 0 K isn't a real one, which is more disordered and has many routes.", "lab_check": "This sort missed its lab check, of activation energies in metals. Differences between guests in one metal were off by 0.41 eV, or 148% of their measured size. Differences between metals' self-diffusion were off by 0.50 eV, or 54% of their measured size. Most guests' measurements are of the triple product, which includes segregation, and were compared with the route's top over the guest in the perfect crystal. The median of three of our higher-energy boundaries stood for a polycrystal. Each was taken in its easiest direction, though a real polycrystal needs the harder ones too.", "clean_boundary": {"method": "r²SCAN", "crystal": "bcc", "sigma": 3, "disorientation_deg": 60.0, "energy_J_m2": 0.627, "excess_volume_A": 0.07, "work_of_separation_J_m2": 5.64, "roomiest_hole_radius_A": 1.95, "roomiest_hole_radius_in_the_bulk_A": 1.76, "repeat_in_coincidence_cells": 1, "found_by": "A search of 3,682 trials on interatomic potentials, ranked by the learned PET-MAD, varied the grains' slide, the boundary's number of atoms and its repeat, at the crystal's composition. r²SCAN relaxed the lowest candidates, and this is the lowest of those that ended soundly, or the simplest that ties with it."}, "in_the_perfect_crystal": [{"defect": "Pt on a site", "searched": {"PET-MAD": {"starts": 5, "forms": 1}, "r²SCAN": {"forms": 1}}, "forms": [{"form": "A", "Pt": {"neighbours_A": {"Mo": [2.78, 2.78, 2.78, 2.78, 2.78, 2.78, 2.79, 2.79, 3.1, 3.1, 3.1, 3.1, 3.1, 3.1]}, "next_atom_beyond_those_A": 4.46, "Voronoi_volume_A3": 16.1, "from_the_nearest_Mo_site_A": 0.0, "Bader_charge_e": -1.36}, "over_the_lowest_form_eV": {"r²SCAN": 0.0}}], "lowest_form_over_the_lowest_state_of_Pt_here_eV": {"r²SCAN": 0.0, "PBEsol": 0.0, "RPBE": 0.0}}, {"defect": "Pt in place of Mo, with one Mo vacancy", "searched": {"PET-MAD": {"starts": 25, "forms": 5, "paths": 10}, "r²SCAN": {"forms": 3, "paths": 3}}, "forms": [{"form": "A", "Pt": {"neighbours_A": {"Mo": [2.73, 2.73, 2.73, 2.8, 2.8, 2.8, 2.85, 3.01, 3.01, 3.01, 3.19, 3.19, 3.19]}, "next_atom_beyond_those_A": 4.34, "Voronoi_volume_A3": 17.5, "from_the_nearest_Mo_site_A": 0.13, "Bader_charge_e": -1.3}, "emptiest_Mo_site_before_it_was_emptied": {"neighbours_A": {"Mo": [2.73, 2.73, 2.73, 2.73, 2.73, 2.73, 2.73, 2.73, 3.15, 3.15, 3.15, 3.15, 3.15, 3.15]}, "next_atom_beyond_those_A": 4.46, "Voronoi_volume_A3": 15.6}, "nearest_atom_to_that_site_now_A": 2.6, "Pt_to_that_A": 2.6, "over_the_lowest_form_eV": {"r²SCAN": 0.0}}, {"form": "B", "Pt": {"neighbours_A": {"Mo": [2.75, 2.75, 2.75, 2.75, 2.8, 2.8, 2.8, 2.8, 3.09, 3.09, 3.1, 3.1, 3.16]}, "next_atom_beyond_those_A": 4.4, "Voronoi_volume_A3": 16.4, "from_the_nearest_Mo_site_A": 0.04, "Bader_charge_e": -1.41}, "emptiest_Mo_site_before_it_was_emptied": {"neighbours_A": {"Mo": [2.73, 2.73, 2.73, 2.73, 2.73, 2.73, 2.73, 2.73, 3.15, 3.15, 3.15, 3.15, 3.15, 3.15]}, "next_atom_beyond_those_A": 4.46, "Voronoi_volume_A3": 15.6}, "nearest_atom_to_that_site_now_A": 2.71, "Pt_to_that_A": 3.11, "over_the_lowest_form_eV": {"r²SCAN": 0.5}}], "lowest_form_over_the_lowest_state_of_Pt_here_eV": {"r²SCAN": 2.43, "PBEsol": 2.38, "RPBE": 2.18}, "main_hops": [{"hop": 1, "between_forms": ["A", "A"], "atoms_that_move_A": [["Pt", 2.48]], "Pt_at_the_top": {"neighbours_A": {"Mo": [2.68, 2.68, 2.68, 2.68, 2.68, 2.68]}, "next_atom_beyond_those_A": 3.35, "Voronoi_volume_A3": 19.3, "Bader_charge_e": -1.11}, "top_over_its_two_ends_eV": {"r²SCAN": [0.9, 0.9]}, "top_over_the_lowest_form_eV": {"r²SCAN": 0.9}}, {"hop": 2, "between_forms": ["A", "B"], "atoms_that_move_A": [["Mo", 2.66]], "Mo_at_the_top": {"neighbours_A": {"Mo": [2.64, 2.64, 2.66, 2.66, 2.72], "Pt": [2.67]}, "next_atom_beyond_those_A": 3.26, "Voronoi_volume_A3": 19.2, "Bader_charge_e": 0.26}, "top_over_its_two_ends_eV": {"r²SCAN": [1.42, 0.91]}, "top_over_the_lowest_form_eV": {"r²SCAN": 1.42}}], "lowest_route_in_any_direction": {"hops_in_a_repeat": 5, "repeat_A": 2.74, "highest_hop": 2, "migration_barrier_eV": {"r²SCAN": 1.42, "PBEsol": 1.29, "RPBE": 1.25}}}, {"defect": "Pt as an interstitial, or on a site beside an interstitial Mo atom", "not_calculated": "The learned potential put this defect's forms, and any routes that it found, over 1 eV above another's."}], "at_the_boundary": [{"defect": "Pt on a site", "searched": {"PET-MAD": {"starts": 20, "forms": 4}, "r²SCAN": {"forms": 2}}, "forms": [{"form": "A", "Pt": {"height_A": 1.38, "neighbours_A": {"Mo": [2.7, 2.73, 2.73, 2.75, 2.76, 2.81, 2.85, 2.85, 3.03, 3.07, 3.07, 3.1, 3.11]}, "next_atom_beyond_those_A": 3.8, "Voronoi_volume_A3": 16.1, "from_the_nearest_Mo_site_A": 0.08, "Bader_charge_e": -1.35}, "over_the_lowest_form_eV": {"r²SCAN": 0.0}}, {"form": "B", "Pt": {"height_A": 0.0, "neighbours_A": {"Mo": [2.75, 2.75, 2.76, 2.8, 2.8, 2.81, 2.81, 2.86, 3.08, 3.08, 3.08, 3.08, 3.22, 3.23]}, "next_atom_beyond_those_A": 4.38, "Voronoi_volume_A3": 16.4, "from_the_nearest_Mo_site_A": 0.11, "Bader_charge_e": -1.35}, "over_the_lowest_form_eV": {"r²SCAN": 0.04}}], "lowest_form_over_the_lowest_state_of_Pt_here_eV": {"r²SCAN": 0.0, "PBEsol": 0.0, "RPBE": 0.0}}, {"defect": "Pt in place of Mo, with one Mo vacancy", "searched": {"PET-MAD": {"starts": 111, "forms": 86, "paths": 186}, "r²SCAN": {"forms": 11, "paths": 9, "further_tops_looked_at": 3}}, "forms": [{"form": "A", "Pt": {"height_A": 1.32, "neighbours_A": {"Mo": [2.66, 2.68, 2.68, 2.81, 2.87, 2.87, 2.94, 2.95, 2.96, 2.96]}, "next_atom_beyond_those_A": 3.28, "Voronoi_volume_A3": 17.7, "from_the_nearest_Mo_site_A": 0.27, "Bader_charge_e": -1.27}, "emptiest_Mo_site_before_it_was_emptied": {"height_A": 1.36, "neighbours_A": {"Mo": [2.69, 2.71, 2.71, 2.72, 2.73, 2.73, 2.77, 2.77, 3.13, 3.14, 3.14, 3.17, 3.17]}, "next_atom_beyond_those_A": 3.85, "Voronoi_volume_A3": 15.9}, "nearest_atom_to_that_site_now_A": 2.46, "Pt_to_that_A": 2.46, "over_the_lowest_form_eV": {"r²SCAN": 0.0}}, {"form": "B", "Pt": {"height_A": 0.01, "neighbours_A": {"Mo": [2.72, 2.74, 2.76, 2.78, 2.78, 2.81, 2.83, 3.08, 3.09, 3.12, 3.13, 3.15, 3.18]}, "next_atom_beyond_those_A": 4.42, "Voronoi_volume_A3": 17.4, "from_the_nearest_Mo_site_A": 0.04, "Bader_charge_e": -1.34}, "emptiest_Mo_site_before_it_was_emptied": {"height_A": 1.36, "neighbours_A": {"Mo": [2.69, 2.71, 2.71, 2.72, 2.73, 2.73, 2.77, 2.77, 3.13, 3.14, 3.14, 3.17, 3.17]}, "next_atom_beyond_those_A": 3.85, "Voronoi_volume_A3": 15.9}, "nearest_atom_to_that_site_now_A": 2.55, "Pt_to_that_A": 2.76, "over_the_lowest_form_eV": {"r²SCAN": 0.07}}, {"form": "C", "Pt": {"height_A": 1.34, "neighbours_A": {"Mo": [2.66, 2.73, 2.74, 2.74, 2.77, 2.82, 2.82, 3.08, 3.08, 3.09, 3.09, 3.09]}, "next_atom_beyond_those_A": 3.8, "Voronoi_volume_A3": 17.6, "from_the_nearest_Mo_site_A": 0.05, "Bader_charge_e": -1.28}, "emptiest_Mo_site_before_it_was_emptied": {"height_A": 1.36, "neighbours_A": {"Mo": [2.69, 2.71, 2.71, 2.72, 2.73, 2.73, 2.77, 2.77, 3.13, 3.14, 3.14, 3.17, 3.17]}, "next_atom_beyond_those_A": 3.85, "Voronoi_volume_A3": 15.9}, "nearest_atom_to_that_site_now_A": 2.6, "Pt_to_that_A": 2.78, "over_the_lowest_form_eV": {"r²SCAN": 0.15}}, {"form": "D", "Pt": {"height_A": 1.34, "neighbours_A": {"Mo": [2.68, 2.72, 2.72, 2.76, 2.77, 2.83, 2.85, 2.85, 3.01, 3.03, 3.03, 3.13, 3.13]}, "next_atom_beyond_those_A": 3.96, "Voronoi_volume_A3": 16.1, "from_the_nearest_Mo_site_A": 0.12, "Bader_charge_e": -1.4}, "emptiest_Mo_site_before_it_was_emptied": {"height_A": 1.36, "neighbours_A": {"Mo": [2.69, 2.71, 2.71, 2.72, 2.73, 2.73, 2.77, 2.77, 3.13, 3.14, 3.14, 3.17, 3.17]}, "next_atom_beyond_those_A": 3.85, "Voronoi_volume_A3": 15.9}, "nearest_atom_to_that_site_now_A": 2.57, "Pt_to_that_A": 3.75, "over_the_lowest_form_eV": {"r²SCAN": 0.3}}, {"form": "E", "Pt": {"height_A": 1.43, "neighbours_A": {"Mo": [2.7, 2.73, 2.73, 2.76, 2.81, 2.81, 2.9, 2.96, 2.97, 3.01, 3.16, 3.2]}, "next_atom_beyond_those_A": 3.8, "Voronoi_volume_A3": 17.7, "from_the_nearest_Mo_site_A": 0.17, "Bader_charge_e": -1.28}, "emptiest_Mo_site_before_it_was_emptied": {"height_A": 2.61, "neighbours_A": {"Mo": [2.71, 2.71, 2.72, 2.73, 2.73, 2.73, 2.73, 2.76, 3.14, 3.14, 3.14, 3.14, 3.15, 3.19]}, "next_atom_beyond_those_A": 4.44, "Voronoi_volume_A3": 15.6}, "nearest_atom_to_that_site_now_A": 2.56, "Pt_to_that_A": 2.56, "over_the_lowest_form_eV": {"r²SCAN": 0.31}}, {"form": "F", "Pt": {"height_A": 2.53, "neighbours_A": {"Mo": [2.74, 2.74, 2.75, 2.78, 2.78, 2.8, 2.87, 2.96, 3.01, 3.03, 3.18, 3.19, 3.2]}, "next_atom_beyond_those_A": 4.31, "Voronoi_volume_A3": 17.5, "from_the_nearest_Mo_site_A": 0.15, "Bader_charge_e": -1.29}, "emptiest_Mo_site_before_it_was_emptied": {"height_A": 1.36, "neighbours_A": {"Mo": [2.69, 2.71, 2.71, 2.72, 2.73, 2.73, 2.77, 2.77, 3.13, 3.14, 3.14, 3.17, 3.17]}, "next_atom_beyond_those_A": 3.85, "Voronoi_volume_A3": 15.9}, "nearest_atom_to_that_site_now_A": 2.57, "Pt_to_that_A": 2.57, "over_the_lowest_form_eV": {"r²SCAN": 0.33}}, {"form": "G", "Pt": {"height_A": 0.93, "neighbours_A": {"Mo": [2.66, 2.66, 2.71, 2.89, 2.89, 2.9, 2.91, 2.91, 3.07, 3.34, 3.36, 3.36, 3.36]}, "next_atom_beyond_those_A": 3.73, "Voronoi_volume_A3": 18.7, "from_the_nearest_Mo_site_A": 0.46, "Bader_charge_e": -1.18}, "emptiest_Mo_site_before_it_was_emptied": {"height_A": 1.36, "neighbours_A": {"Mo": [2.69, 2.71, 2.71, 2.72, 2.73, 2.73, 2.77, 2.77, 3.13, 3.14, 3.14, 3.17, 3.17]}, "next_atom_beyond_those_A": 3.85, "Voronoi_volume_A3": 15.9}, "nearest_atom_to_that_site_now_A": 2.29, "Pt_to_that_A": 2.29, "over_the_lowest_form_eV": {"r²SCAN": 0.54}}, {"form": "H", "Pt": {"height_A": 2.62, "neighbours_A": {"Mo": [2.73, 2.73, 2.77, 2.78, 2.78, 2.78, 2.86, 2.99, 2.99, 3.0, 3.17, 3.17, 3.27]}, "next_atom_beyond_those_A": 4.34, "Voronoi_volume_A3": 17.4, "from_the_nearest_Mo_site_A": 0.14, "Bader_charge_e": -1.29}, "emptiest_Mo_site_before_it_was_emptied": {"height_A": 2.61, "neighbours_A": {"Mo": [2.71, 2.71, 2.72, 2.73, 2.73, 2.73, 2.73, 2.76, 3.14, 3.14, 3.14, 3.14, 3.15, 3.19]}, "next_atom_beyond_those_A": 4.44, "Voronoi_volume_A3": 15.6}, "nearest_atom_to_that_site_now_A": 2.59, "Pt_to_that_A": 2.59, "over_the_lowest_form_eV": {"r²SCAN": 0.63}}, {"form": "I", "Pt": {"height_A": 2.59, "neighbours_A": {"Mo": [2.72, 2.73, 2.77, 2.77, 2.78, 2.78, 2.79, 2.81, 3.06, 3.09, 3.1, 3.13, 3.15]}, "next_atom_beyond_those_A": 4.4, "Voronoi_volume_A3": 16.3, "from_the_nearest_Mo_site_A": 0.04, "Bader_charge_e": -1.42}, "emptiest_Mo_site_before_it_was_emptied": {"height_A": 1.36, "neighbours_A": {"Mo": [2.69, 2.71, 2.71, 2.72, 2.73, 2.73, 2.77, 2.77, 3.13, 3.14, 3.14, 3.17, 3.17]}, "next_atom_beyond_those_A": 3.85, "Voronoi_volume_A3": 15.9}, "nearest_atom_to_that_site_now_A": 2.56, "Pt_to_that_A": 3.11, "over_the_lowest_form_eV": {"r²SCAN": 0.73}}], "lowest_form_over_the_lowest_state_of_Pt_here_eV": {"r²SCAN": 2.28, "PBEsol": 2.3, "RPBE": 2.07}, "main_hops": [{"hop": 1, "between_forms": ["A", "C"], "atoms_that_move_A": [["Pt", 2.51]], "Pt_at_the_top": {"height_A": 1.27, "neighbours_A": {"Mo": [2.65, 2.65, 2.66, 2.76, 2.76, 2.78, 2.96, 3.12, 3.12]}, "next_atom_beyond_those_A": 3.61, "Voronoi_volume_A3": 19.0, "Bader_charge_e": -1.15}, "top_over_its_two_ends_eV": {"r²SCAN": [0.64, 0.49]}, "top_over_the_lowest_form_eV": {"r²SCAN": 0.64}}, {"hop": 2, "between_forms": ["F", "E"], "atoms_that_move_A": [["Pt", 2.42]], "Pt_at_the_top": {"height_A": 1.92, "neighbours_A": {"Mo": [2.66, 2.68, 2.69, 2.69, 2.7, 2.7, 3.17, 3.29, 3.3, 3.37, 3.41, 3.42]}, "next_atom_beyond_those_A": 4.08, "Voronoi_volume_A3": 19.1, "Bader_charge_e": -1.15}, "top_over_its_two_ends_eV": {"r²SCAN": [0.83, 0.85]}, "top_over_the_lowest_form_eV": {"r²SCAN": 1.16}}, {"hop": 3, "between_forms": ["I", "H"], "atoms_that_move_A": [["Mo", 2.6]], "Mo_at_the_top": {"height_A": 1.89, "neighbours_A": {"Mo": [2.63, 2.67, 2.67, 2.68, 2.71], "Pt": [2.66]}, "next_atom_beyond_those_A": 3.11, "Voronoi_volume_A3": 18.9, "Bader_charge_e": 0.23}, "top_over_its_two_ends_eV": {"r²SCAN": [0.86, 0.97]}, "top_over_the_lowest_form_eV": {"r²SCAN": 1.59}}, {"hop": 4, "between_forms": ["D", "G"], "atoms_that_move_A": [["Mo", 2.65]], "Mo_at_the_top": {"height_A": 1.33, "neighbours_A": {"Mo": [2.63, 2.63, 2.64, 2.74, 2.74, 2.94, 3.13, 3.13], "Pt": [2.85]}, "next_atom_beyond_those_A": 3.63, "Voronoi_volume_A3": 18.8, "Bader_charge_e": 0.2}, "top_over_its_two_ends_eV": {"r²SCAN": [1.32, 1.09]}, "top_over_the_lowest_form_eV": {"r²SCAN": 1.62}}], "lowest_route_along_[1-10]": {"hops_in_a_repeat": 10, "repeat_A": {"[1-10]": 4.46, "[11-1]": 0.0}, "highest_hop": 3, "migration_barrier_eV": {"r²SCAN": 1.59, "PBEsol": 1.46, "RPBE": 1.42}}, "lowest_route_along_[11-1]": {"hops_in_a_repeat": 5, "repeat_A": {"[1-10]": 0.0, "[11-1]": 2.73}, "highest_hop": 4, "migration_barrier_eV": {"r²SCAN": 1.62, "PBEsol": 1.53, "RPBE": 1.45}}}, {"defect": "Pt as an interstitial, or on a site beside an interstitial Mo atom", "not_calculated": "The learned potential put this defect's forms, and any routes that it found, over 1 eV above another's."}], "result": {"in the perfect crystal": {"carried_in_r²SCAN_by": "Pt in place of Mo, with one Mo vacancy", "activation_energy_eV": {"r²SCAN": 3.85, "PBEsol": 3.67, "RPBE": 3.43}}, "along [1-10]": {"carried_in_r²SCAN_by": "Pt in place of Mo, with one Mo vacancy", "activation_energy_eV": {"r²SCAN": 3.87, "PBEsol": 3.76, "RPBE": 3.5}}, "along [11-1]": {"carried_in_r²SCAN_by": "Pt in place of Mo, with one Mo vacancy", "activation_energy_eV": {"r²SCAN": 3.9, "PBEsol": 3.82, "RPBE": 3.52}}, "segregation_energy_eV_negative_if_bound": {"r²SCAN": -0.62, "PBEsol": -0.6, "RPBE": -0.58}, "easiest_top_over_the_lowest_state_in_the_perfect_crystal_eV": {"r²SCAN": 3.25, "PBEsol": 3.16, "RPBE": 2.92}, "easiest_direction_less_the_perfect_crystal_eV": {"r²SCAN": 0.02, "PBEsol": 0.09, "RPBE": 0.07}, "agreement": "In PBEsol and RPBE the activation energy is higher along the boundary. In r²SCAN the difference is within 0.05 eV of zero. They span 0.07 eV, or 78% of the largest.", "with_the_segregation_energy_counted": {"about": "That difference plus the segregation energy is the change in the activation energy of the flux of Pt, while it's dilute and in equilibrium with the perfect crystal. A strongly bound one soon fills its sites, and then gains less.", "easiest_direction_less_the_perfect_crystal_eV": {"r²SCAN": -0.6, "PBEsol": -0.51, "RPBE": -0.51}, "agreement": "The methods agree on the sign. In r²SCAN, PBEsol and RPBE that flux has a lower activation energy along the boundary. They span 0.09 eV, or 15% of the largest."}, "log10_rates": {"about": "The common logarithm of (kT/h) exp(−E/kT), per second, with that activation energy as E. The prefactor is assumed, and entropies and correlation are left out, so it may be off by a few powers of ten.", "at_100_C": {"easiest direction": {"r²SCAN": -39.4, "PBEsol": -37.9, "RPBE": -34.4, "spread": 5.0}, "perfect crystal": {"r²SCAN": -39.1, "PBEsol": -36.7, "RPBE": -33.4, "spread": 5.7}}, "at_400_C": {"easiest direction": {"r²SCAN": -15.8, "PBEsol": -15.0, "RPBE": -13.1, "spread": 2.7}, "perfect crystal": {"r²SCAN": -15.7, "PBEsol": -14.3, "RPBE": -12.5, "spread": 3.2}}}}, "structures": {"of": "Pt in place of Mo, with one Mo vacancy, at the boundary, relaxed in r²SCAN", "cell_A": [[8.9117, 0.0, 0.0], [4.4559, 8.186, 0.0], [0.0, 0.0, 25.8702]], "boundary_at_z_A": 12.94, "symbols": "Mo Mo Mo Mo Mo Mo Mo Mo Mo Mo Mo Mo Mo Mo Mo Mo Mo Mo Mo Mo Mo Mo Mo Mo Mo Mo Mo Mo Mo Mo Mo Mo Mo Mo Mo Mo Mo Mo Mo Mo Mo Mo Mo Mo Mo Mo Mo Mo Mo Mo Mo Mo Mo Mo Mo Mo Mo Mo Mo Mo Mo Mo Mo Mo Mo Mo Mo Mo Mo Mo Mo Mo Mo Mo Mo Mo Mo Mo Mo Mo Mo Mo Mo Mo Mo Mo Mo Mo Mo Mo Mo Mo Mo Mo Mo Mo Mo Mo Mo Mo Mo Mo Mo Mo Mo Mo Mo Mo Mo Mo Mo Mo Mo Mo Mo Mo Mo Mo Pt", "lowest_form_A": [[2.23, 0.47, 0.0], [0.0, 2.27, 1.36], [0.0, 2.27, 24.51], [6.68, 0.47, 0.0], [4.46, 2.27, 1.36], [4.46, 2.27, 24.51], [6.68, 3.2, 0.0], [4.46, 5.0, 1.36], [4.46, 5.0, 24.51], [6.68, 5.92, 0.0], [4.46, 7.73, 1.36], [4.46, 7.73, 24.51], [11.14, 3.2, 0.0], [8.91, 5.0, 1.36], [8.91, 5.0, 24.51], [11.14, 5.92, 0.0], [8.91, 7.73, 1.36], [8.91, 7.73, 24.51], [2.23, 1.38, 2.62], [-0.0, 0.45, 3.91], [2.22, 2.28, 5.2], [-0.0, 1.39, 6.51], [2.23, 0.48, 7.78], [-0.01, 2.3, 9.12], [2.25, 1.39, 10.33], [2.18, 2.25, 12.89], [-0.01, 0.44, 14.25], [2.2, 1.36, 15.52], [-0.0, 2.26, 16.78], [2.22, 0.45, 18.09], [-0.0, 1.36, 19.39], [2.22, 2.26, 20.68], [-0.0, 0.44, 21.96], [2.23, 1.37, 23.25], [6.68, 1.38, 2.62], [4.45, 0.45, 3.91], [6.68, 2.28, 5.2], [4.45, 1.38, 6.48], [6.68, 0.48, 7.78], [4.45, 2.31, 9.04], [6.65, 1.39, 10.33], [4.45, 0.44, 11.57], [6.71, 2.25, 12.89], [4.45, 0.47, 14.27], [6.7, 1.36, 15.52], [4.45, 2.27, 16.81], [6.68, 0.45, 18.09], [4.45, 1.36, 19.39], [6.68, 2.26, 20.68], [4.45, 0.44, 21.96], [6.68, 1.37, 23.25], [6.68, 4.1, 2.62], [4.45, 3.18, 3.91], [6.68, 5.01, 5.19], [4.45, 4.11, 6.49], [6.68, 3.21, 7.78], [4.45, 5.03, 9.08], [6.68, 4.09, 10.35], [4.45, 3.19, 11.59], [6.66, 4.98, 12.91], [4.45, 3.17, 14.28], [6.69, 4.07, 15.52], [4.45, 5.0, 16.81], [6.68, 3.18, 18.09], [4.45, 4.09, 19.39], [6.68, 5.0, 20.68], [4.45, 3.17, 21.96], [6.68, 4.1, 23.25], [6.68, 6.83, 2.62], [4.45, 5.91, 3.91], [6.68, 7.74, 5.2], [4.45, 6.83, 6.48], [6.69, 5.94, 7.78], [4.45, 7.77, 9.05], [6.65, 6.84, 10.35], [4.45, 5.98, 11.59], [6.67, 7.7, 12.95], [4.45, 5.88, 14.29], [6.68, 6.81, 15.52], [4.45, 7.72, 16.83], [6.68, 5.9, 18.1], [4.45, 6.82, 19.39], [6.68, 7.72, 20.68], [4.45, 5.9, 21.96], [6.68, 6.82, 23.25], [11.14, 4.11, 2.62], [8.91, 3.18, 3.92], [11.14, 5.01, 5.19], [8.91, 4.1, 6.5], [11.13, 3.21, 7.79], [8.91, 5.01, 9.11], [11.14, 4.09, 10.35], [11.15, 4.98, 12.91], [8.9, 3.2, 14.14], [11.12, 4.07, 15.52], [8.91, 5.0, 16.78], [11.14, 3.18, 18.09], [8.91, 4.08, 19.38], [11.14, 5.0, 20.68], [8.91, 3.17, 21.96], [11.14, 4.1, 23.25], [11.14, 6.83, 2.62], [8.91, 5.91, 3.91], [11.14, 7.74, 5.2], [8.91, 6.83, 6.49], [11.13, 5.94, 7.78], [8.91, 7.76, 9.06], [11.16, 6.84, 10.35], [8.9, 5.9, 11.58], [11.13, 7.7, 12.95], [8.9, 5.91, 14.27], [11.13, 6.81, 15.52], [8.91, 7.74, 16.81], [11.13, 5.9, 18.1], [8.91, 6.81, 19.38], [11.14, 7.72, 20.68], [8.91, 5.9, 21.96], [11.14, 6.83, 23.25], [-0.01, 0.73, 11.61]], "top_of_the_easiest_route_A": [[2.23, 0.47, 0.0], [0.0, 2.27, 1.36], [0.0, 2.27, 24.51], [6.68, 0.47, 0.0], [4.46, 2.27, 1.36], [4.46, 2.27, 24.51], [6.68, 3.2, 0.0], [4.46, 5.0, 1.36], [4.46, 5.0, 24.51], [6.68, 5.92, 0.0], [4.46, 7.73, 1.36], [4.46, 7.73, 24.51], [11.14, 3.2, 0.0], [8.91, 5.0, 1.36], [8.91, 5.0, 24.51], [11.14, 5.92, 0.0], [8.91, 7.73, 1.36], [8.91, 7.73, 24.51], [2.23, 1.38, 2.62], [0.0, 0.46, 3.91], [2.23, 2.3, 5.21], [0.0, 1.39, 6.48], [2.23, 0.47, 7.72], [-0.07, 2.35, 9.02], [-0.03, 0.52, 11.62], [2.23, 2.22, 12.98], [-0.02, 0.43, 14.28], [2.22, 1.34, 15.52], [-0.01, 2.26, 16.8], [2.22, 0.44, 18.1], [-0.01, 1.35, 19.39], [2.22, 2.26, 20.68], [-0.0, 0.44, 21.96], [2.23, 1.37, 23.25], [6.68, 1.38, 2.62], [4.45, 0.46, 3.91], [6.68, 2.29, 5.2], [4.46, 1.39, 6.47], [6.69, 0.48, 7.78], [4.5, 2.31, 9.02], [6.68, 1.4, 10.34], [4.48, 0.73, 11.61], [6.66, 2.26, 12.92], [4.45, 0.41, 14.26], [6.66, 1.35, 15.51], [4.45, 2.26, 16.78], [6.67, 0.45, 18.1], [4.45, 1.35, 19.39], [6.68, 2.26, 20.68], [4.45, 0.44, 21.96], [6.68, 1.37, 23.25], [6.68, 4.11, 2.62], [4.45, 3.19, 3.91], [6.68, 5.02, 5.2], [4.45, 4.12, 6.49], [6.68, 3.23, 7.76], [4.49, 5.07, 9.06], [6.65, 4.11, 10.38], [6.69, 4.97, 12.9], [4.44, 3.16, 14.12], [6.66, 4.06, 15.52], [4.45, 4.97, 16.79], [6.68, 3.17, 18.09], [4.45, 4.07, 19.38], [6.68, 4.99, 20.68], [4.45, 3.17, 21.96], [6.68, 4.1, 23.25], [6.68, 6.84, 2.62], [4.45, 5.92, 3.91], [6.68, 7.74, 5.18], [4.44, 6.85, 6.48], [6.69, 5.95, 7.78], [4.47, 7.8, 9.07], [6.71, 6.85, 10.35], [4.47, 6.05, 11.62], [6.71, 7.7, 12.94], [4.44, 5.89, 14.29], [6.68, 6.79, 15.53], [4.44, 7.72, 16.82], [6.67, 5.9, 18.1], [4.45, 6.8, 19.38], [6.68, 7.72, 20.68], [4.45, 5.9, 21.96], [6.68, 6.82, 23.25], [11.14, 4.11, 2.62], [8.91, 3.19, 3.91], [11.14, 5.0, 5.22], [8.92, 4.12, 6.49], [11.14, 3.2, 7.87], [8.9, 5.06, 9.05], [12.35, 3.6, 11.04], [9.0, 3.24, 11.48], [11.09, 5.01, 12.93], [8.9, 3.14, 14.22], [11.13, 4.06, 15.53], [8.9, 4.98, 16.81], [11.14, 3.17, 18.09], [8.9, 4.08, 19.39], [11.13, 4.99, 20.68], [8.91, 3.17, 21.96], [11.14, 4.1, 23.25], [11.14, 6.83, 2.63], [8.91, 5.92, 3.91], [11.14, 7.74, 5.2], [8.92, 6.85, 6.48], [11.14, 5.94, 7.82], [8.89, 7.79, 9.08], [11.12, 6.83, 10.36], [8.92, 5.96, 11.57], [11.11, 7.71, 12.96], [8.9, 5.87, 14.29], [11.13, 6.79, 15.55], [8.9, 7.71, 16.82], [11.13, 5.9, 18.1], [8.91, 6.8, 19.39], [11.13, 7.72, 20.68], [8.91, 5.9, 21.97], [11.14, 6.82, 23.26], [2.13, 1.42, 10.26]]}, "run_times": ["search for forms and paths on the learned potential PET-MAD, 16 runs (119 to 129 atoms): 2 to 3,586 s each on 8 vCPUs (AMD EPYC, Intel Xeon).", "search for forms and paths on the learned potential PET-MAD, 2 runs (119 to 121 atoms): 654 to 6,420 s each on 16 vCPUs (AMD EPYC).", "force constants on the learned potential PET-MAD, from which DFT's optimiser starts, 8 runs (119 to 120 atoms): 28 to 108 s each on 8 vCPUs (AMD EPYC, Intel Xeon).", "r²SCAN relaxations of forms, paths and saddles in the DFT code, 9 runs (119 to 120 atoms): 17 to 136 s each on one H100.", "r²SCAN single point, with a search for lower electronic states, in the DFT code, 21 runs (119 to 128 atoms): 40 to 63 s each on one H100.", "PBEsol stresses of the perfect crystal, for its lattice, in the DFT code (1 atoms): 5 s on 16 vCPUs (AMD EPYC).", "PBEsol single point, with a search for lower electronic states, in the DFT code, 9 runs (119 to 128 atoms): 20 to 35 s each on one H100.", "RPBE stresses of the perfect crystal, for its lattice, in the DFT code (1 atoms): 4 s on 16 vCPUs (AMD EPYC).", "RPBE single point, with a search for lower electronic states, in the DFT code, 9 runs (119 to 128 atoms): 17 to 26 s each on one H100.", "r²SCAN relaxations of forms, paths and saddles in the DFT code, 7 runs (127 to 128 atoms): 286 to 1,535 s each on 16 vCPUs (AMD EPYC 9755, Intel Xeon 6975P-C, Intel Xeon Platinum 8259CL).", "r²SCAN single point, with a search for lower electronic states, in the DFT code (128 atoms): 310 s on 16 vCPUs (AMD EPYC).", "PBEsol single point, with a search for lower electronic states, in the DFT code (128 atoms): 200 s on 16 vCPUs (AMD EPYC).", "RPBE single point, with a search for lower electronic states, in the DFT code (128 atoms): 136 s on 16 vCPUs (AMD EPYC)."]}